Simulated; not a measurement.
{"formula": "Ca4Ta2O9", "space_group": "P2_1/c", "property": "point defect", "of": {"defect": "La on Ca's site", "site": ["Ca", "4e", 0.2855, 0.5033, 0.7709]}, "method": {"name": "HSE06 supercell at one k-point, with the atoms held where r²SCAN left them after a search in PBEsol, and corrected for its size", "program": "VASP 6.6.1, with our DFT code for the band gap and the permittivities, and pydefect 0.10.1 for the correction"}, "notes": ["Only the nearest neighbours are listed, so longer bonds may be left out.", "In such a compound of Ta, HSE06's gap may be too wide as well as too narrow, and the levels' depths err with it.", "The remaining notes are on the crystal's structure and ground state.", "In a wide-gap oxide of Ti, V, Nb, Ta, Mo or W, the gap in r²SCAN is typically 0 to 15% below the measured edge of absorption, by our tests."], "caution": "Some of these results are doubtful; see the notes after them.", "values": {"host_band_gap_eV": 5.58, "stable_charges": [1, 0], "further_charges_may_be_stable": true, "transition_levels": [{"charges": "+1/0", "above_valence_band_eV": null, "below_conduction_band_eV": null}]}, "structure": {"cell": {"a": 9.807, "b": 5.519, "c": 17.046, "beta": 124.04}, "sites": [["Ca", "2a", 0, 0, 0], ["Ca", "2d", 0.5, 0, 0.5], ["Ca", "4e", 0.0463, 0.0196, 0.395], ["Ca", "4e", 0.2855, 0.5033, 0.7709], ["Ca", "4e", 0.3773, 0.0183, 0.0715], ["Ta", "4e", 0.174, 0.5079, 0.3358], ["Ta", "4e", 0.3322, 0.5105, 0.1641], ["O", "4e", 0.0458, 0.699, 0.7498], ["O", "4e", 0.1226, 0.6154, 0.4238], ["O", "4e", 0.172, 0.1702, 0.5533], ["O", "4e", 0.1979, 0.7039, 0.6293], ["O", "4e", 0.2236, 0.0923, 0.735], ["O", "4e", 0.2638, 0.2103, 0.4038], ["O", "4e", 0.378, 0.6783, 0.3987], ["O", "4e", 0.4434, 0.6183, 0.1069], ["O", "4e", 0.48, 0.2089, 0.2176]], "relaxed_in": "r²SCAN", "starting_structure": "a calculated one from the Materials Project"}, "ground_state": {"method": "r²SCAN", "program": "our DFT code", "energy_above_hull_meV_per_atom": 0, "magnetic_order": "none"}, "notes_on_the_results": {"notes": ["Charges from +1 to −1 were calculated, in a supercell of 120 atoms whose images lie 11.0 Å apart. There, at one mean-value k-point, away from Γ, VASP relaxed twelve defect structures with PBEsol, and then, with r²SCAN, the best at each charge that the defect held. A relaxation stops, often at its first step in the second functional, once it is predicted to gain under 4 meV more in the first or 8 meV in the second, and that gain is counted. One that runs out of steps may have up to 50 meV left. The size correction (after Kumagai and Oba) uses a static permittivity of 19 to 36 by axis. Of three sites it is on the one that is lowest at a charge of +1, by 0.06 and 0.76 eV in PBEsol. Its other charges were started only there, and on another site its levels may differ. Of the five sites that Ca has, only three were calculated.", "VASP then ran HSE06 on three of the defect's structures and on the perfect cell, with the atoms held. Those are the states that were stable in r²SCAN or might become so, with any other spin that lay lowest in PBEsol but that neither of the two could hold, and the hybrid hasn't tested any other charge. The valence-band top is the perfect cell's highest level, moved by r²SCAN's step from its k-point to the true top, and the gap of 5.6 eV is HSE06's by our DFT code. These values leave out spin–orbit coupling, which narrows the ground state's gap by 0.05 eV.", "As the Fermi level rises through the gap, the defect's charge goes from +1 to 0. (+1/0) isn't settled: at a charge of 0, the study in r²SCAN, with self-interaction taken out, traps its electron, and the hybrid binds it less than that study does, and by under 0.6 eV if at all, on a structure from that study. It isn't known whether the defect can turn negative.", "Counting from the valence-band top, the study from r²SCAN's energies, in the same gap, has (+1/0) at 4.90 eV. That study's energy at a charge of 0 isn't plain r²SCAN's, whose self-interaction tends to spread a carrier. The trapped electron's energy is taken from its orbital, as calculated in the same structure without that carrier.", "At a charge of +1, it has 8 O at 2.38 to 2.73 Å, where Ca had 8 O at 2.34 to 2.79 Å.", "With self-interaction taken out, the study in r²SCAN traps an electron 0.68 eV from the conduction-band bottom, at a charge of 0. Methods can differ by half an eV or more on such a carrier, even on one structure.", "Where La has a partly filled d or f shell, its levels are less sure, since its structures and spins come from semilocal functionals, and a hybrid too can misplace such a shell. At a charge of −1 the extra electrons spread widely from each of the search's usual starting structures that settled in PBEsol, whose conduction band lies too low. So four distorted starting structures were relaxed again at a k-point where that band lies 0.12 eV higher. None gave a settled structure with those electrons localised in the gap. A DX centre isn't ruled out.", "These further numbers aren't settled. A state at a charge of 0 isn't counted, since a carrier is bound less than in r²SCAN with its self-interaction taken out. If it is counted, then by HSE06's own states, at +1 and 0, (+1/0) lies 0.25 eV below the conduction-band bottom.", "No starting structure put a second electron into the first one's distortion, so a state with two may lie lower than any here, which would deepen its level or add one."], "on_the_method": {"known_error": "Twenty donors' levels were 0.13 eV from measured ones on average, but the eight deeper than 0.1 eV were 0.3 off and the worst 1.2."}}, "run_times": {"this_property": ["Our DFT code, r²SCAN single point (60 atoms, 16 k-points): 13 s on 16 vCPUs (AMD EPYC).", "Our DFT code, HSE06 single point with band energies (60 atoms, 8 k-points, bands at 3 k-points): 5.3 min on 32 vCPUs (AMD EPYC).", "Our DFT code, r²SCAN single point with band energies (60 atoms, 30 k-points, bands at 4 k-points): 22 s on 16 vCPUs (AMD EPYC).", "Our DFT code, r²SCAN DFPT Γ-point phonons, permittivity and Born charges with their ground state (60 atoms, 16 k-points, further k-points of its own for the field's response): 6.3 min on 16 vCPUs (AMD EPYC).", "pydefect, finite-size charge corrections, 21 runs: 2 to 6 s each on 4 vCPUs (AMD EPYC), summing to 63 s.", "Its runs, timed or not, include those on the perfect crystal, and the semilocal search for the defect's structures."]}}